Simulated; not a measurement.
{"formula": "Ru2ZnGe", "space_group": "Fm-3m", "property": "magnetic ground state among collinear orders", "method": {"name": "r²SCAN", "program": "dft", "known_error": "On metals with no moment on V to Ni or in an f shell in our tests, it told rightly whether a magnet has a net moment or is an antiferromagnet in 4 of 7, gave moments to 7 of 18 that have no magnetic order, and made weak magnets' moments several times too large. Its competing phases and elements may have used any of our builds. Put on one zero, their energies agreed within 0.13 meV per atom in nine of ten, but about one magnetic run in fifty ended in another state."}, "notes": ["The moments are spins alone, and a site's is that within a sphere whose radius is about 0.4 of its atom's shortest bond."], "caution": "Some of these results are doubtful; see the notes after them.", "structure": {"cell": {"a": 5.976}, "sites": [["Ru", "8c", 0.25, 0.25, 0.25], ["Zn", "4a", 0, 0, 0], ["Ge", "4b", 0.5, 0.5, 0.5]], "relaxed_in": "r²SCAN", "starting_structure": "a calculated one from the Alexandria database"}, "values": {"magnetic_order": "ferromagnetic", "kind_of_order_is_decided_in_this_method": false, "net_moment_μB_per_formula_unit": 0.39, "magnetisation_T": 0.084, "site_moments_μB": {"Ru": 0.19}, "spin_polarisation_at_fermi_level_percent": -16, "list_of_orders": [{"order": "parallel spins (0.1 μB on Ru)", "energy_meV_per_magnetic_atom": 0}, {"order": "no moments", "energy_meV_per_magnetic_atom": 0.1}]}, "ground_state": {"method": "r²SCAN", "program": "dft", "energy_above_hull_meV_per_atom": 45}, "notes_on_the_results": {"notes": ["By their coarse meshes of k-points, the list's energies can be several meV off.", "The polarisation is averaged over about 0.1 eV, and is negative since it favours the minority spin.", "The magnetic order is undecided, since the lowest states are too close to rank with confidence. One of them has no moments, and the values are for another. DFT often gives a metal weak moments that the real one lacks, so this one's may not be real.", "This is the lowest state found from seven collinear starts. The list's distances and energies, per Ru, are from rougher runs with fewer k-points, on the structure relaxed from parallel spins. With the full k-points, and relaxed only where that promised a gain, the best other state lies 0.9 meV per Ru higher."]}}